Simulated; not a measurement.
{"formula": "PdBiAs2", "space_group": "C2/m", "property": "Bader charges", "method": {"name": "r²SCAN, with Bader's analysis of the density", "program": "our DFT code", "known_error": "In our tests on over 100 crystals, our DFT code's and VASP's mean charges of an element differed by 0.01 e in the median, and by about 0.3 e at most, in perchlorates, where our DFT code's match a calculation with all the electrons."}, "notes": ["A Bader charge is not an oxidation state: in a salt it's usually smaller, and in an alloy it also counts how the atoms share the space.", "Our own script averages the atoms' charges, and gives any maximum of the density on a bond between two like atoms of a non-metal or metalloid to those atoms.", "Electrons between the atoms, as in an electride, count as an atom's unless the density has a maximum there.", "The values leave out spin–orbit coupling."], "structure": {"cell": {"a": 11.489, "b": 3.66, "c": 4.458, "beta": 108.71}, "sites": [["Pd", "2a", 0, 0, 0], ["Bi", "2d", 0, 0.5, 0.5], ["As", "4i", 0.2286, 0, 0.1606]], "relaxed_in": "r²SCAN", "starting_structure": "a calculated one from the Alexandria database"}, "values": {"mean_charges_e": {"Pd": -0.33, "Bi": 0.58, "As": -0.12}, "mean_basin_volumes_Å3": {"Pd": 19.9, "Bi": 24.9, "As": 22.0}}, "ground_state": {"method": "r²SCAN", "program": "our DFT code", "energy_above_hull_meV_per_atom": 102, "magnetic_order": "none"}, "run_times": {"this_property": ["Our DFT code, r²SCAN single point with Bader charges (4 atoms, 2,700 k-points): 38 s on 16 vCPUs (Intel Xeon)."]}}